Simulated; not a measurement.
{"formula": "YAg6Ga2", "space_group": "P4/mmm", "property": "Bader charges", "method": {"name": "r²SCAN, with Bader's analysis of the density", "program": "our DFT code", "known_error": "In our tests on over 100 crystals, our DFT code's and VASP's mean charges of an element differed by 0.01 e in the median, and by about 0.3 e at most, in perchlorates, where our DFT code's match a calculation with all the electrons."}, "notes": ["Sites are numbered by element in the order of the structure's list, and are given only where an element's atoms differ by 0.05 e or more.", "A Bader charge is not an oxidation state: in a salt it's usually smaller, and in an alloy it also counts how the atoms share the space.", "Our own script averages the atoms' charges, and gives any maximum of the density on a bond between two like atoms of a non-metal or metalloid to those atoms.", "Electrons between the atoms, as in an electride, count as an atom's unless the density has a maximum there."], "values": {"mean_charges_e": {"Y": 1.7, "Ag": -0.16, "Ga": -0.35}, "charges_of_unlike_sites_e": {"Ag1": -0.03, "Ag2": -0.02, "Ag3": -0.23}, "mean_basin_volumes_Å3": {"Y": 17.1, "Ag": 18.6, "Ga": 19.1}}, "structure": {"cell": {"a": 4.186, "c": 9.532}, "sites": [["Y", "1a", 0, 0, 0], ["Ag", "1b", 0, 0, 0.5], ["Ag", "1d", 0.5, 0.5, 0.5], ["Ag", "4i", 0, 0.5, 0.2888], ["Ga", "2h", 0.5, 0.5, 0.1252]], "relaxed_in": "r²SCAN", "starting_structure": "a calculated one from the Alexandria database"}, "ground_state": {"method": "r²SCAN", "program": "our DFT code", "energy_above_hull_meV_per_atom": 53, "magnetic_order": "none"}, "run_times": {"this_property": ["Our DFT code, r²SCAN single point with Bader charges (9 atoms, 576 k-points): 28 s on 4 vCPUs (AMD EPYC)."]}}